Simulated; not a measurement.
{"formula": "Sc2NiIrGa4", "space_group": "Amm2", "property": "plasma frequency and Fermi velocity", "method": {"name": "r²SCAN", "program": "The DFT code and BoltzTraP2 26.3.1", "known_error": "In our tests on 28 metals, its plasma frequencies missed the measured ones by 13% in the median and were mostly too high, most of all in the magnets Fe and FeSn, at 1.7 and 2.6 times the measured."}, "notes": ["BoltzTraP2 interpolated the bands from 1876 irreducible k-points. The sums over the Fermi surface are at 300 K, without spin–orbit coupling. The plasma frequency is Drude's, unscreened. All electrons are taken to have one mean free path λ, which isn't calculated. Correlations that make electrons heavier are left out."], "structure": {"cell": {"a": 6.573, "b": 4.076, "c": 9.594}, "sites": [["Sc", "2a", 0, 0, 0], ["Sc", "2b", 0.5, 0, 0.1559], ["Ni", "2a", 0, 0, 0.2818], ["Ir", "2b", 0.5, 0, 0.8689], ["Ga", "4c", 0.1912, 0, 0.7114], ["Ga", "4c", 0.2907, 0, 0.4398]], "relaxed_in": "r²SCAN", "starting_structure": "a calculated one from the Open Quantum Materials Database"}, "values": {"plasma_frequency_eV": 4.14, "rms_fermi_velocity_1e5_m_per_s": 4.54, "resistivity_times_mean_free_path_1e-16_ohm_m2": 13.9, "lowest_plasma_frequency_eV": 3.43, "highest_plasma_frequency_eV": 4.99, "resistivity_times_mean_free_path_along_best_axis_1e-16_ohm_m2": 10.1, "resistivity_times_mean_free_path_along_worst_axis_1e-16_ohm_m2": 19.2}, "ground_state": {"method": "r²SCAN", "program": "dft", "energy_above_hull_meV_per_atom": 16, "magnetic_order": "none"}, "notes_on_the_results": {"notes": ["The plasma frequency is 4.99 eV along b, 3.86 along c and 3.43 along a, with a root mean square of 4.14. On their own k-mesh, these sums have 0.51 states per eV and atom at the Fermi level.", "The resistivity times λ is 10.1 × 10⁻¹⁶ Ω m² along b, 15.3 along c and 19.2 along a, with a harmonic mean of 13.9."]}, "run_times": {"this_property": ["r²SCAN single point with band energies (8 atoms, 320 k-points, bands at 108 k-points): 27 s on 4 vCPUs (AMD EPYC).", "r²SCAN single point with band energies, 6 runs (8 atoms, 320 k-points): from 13 s (bands at 283 k-points) to 40 s (bands at 1,876 k-points) on 16 vCPUs (AMD EPYC), summing to 2.1 min.", "BoltzTraP2, band interpolation and Boltzmann transport, 4 runs (8 atoms, 6 bands): from 5 s (108 irreducible k-points) to 24 s (1,876 irreducible k-points) on 4 vCPUs (AMD EPYC), summing to 46 s.", "Together these used 39 vCPU-minutes."]}}